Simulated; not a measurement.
{"defect": "a vacancy of Ru", "place": "4.2 Å inside the electrode from interface 1", "stack": "amorphous Al₂O₃ between Ru(0001) electrodes", "series": ["A vacancy of Ru, in a stack of amorphous Al₂O₃ between Ru(0001) electrodes, by its depth"], "model": "The clean cell has 215 atoms and an area of 95 Å², with sides of 9.8 and 9.8 Å. It repeats the electrode and the oxide with no vacuum, so it's a shorted capacitor with two interfaces, whose outer planes of metal are 18.9 Å apart. The electrode is 5 atomic planes of hcp Ru(0001). It has r²SCAN's lattice. The oxide has its exact formula, with no further oxygen for the electrode. So thin a glass lies partly in layers along the electrodes. The learned potential PET-MAD melted the oxide and cooled it over 19 ps to its bulk's density, with springs that kept the electrode whole and the layers from mixing. r²SCAN took the lowest of 3 such stacks, tried 14 local disturbances on it (none of the last round lowered it by over 0.06 eV), and relaxed its atoms and period. It is one model, and a real interface has many structures. A barrier comes from a straight line through the oxide's inner potentials, extended towards the metal, though in a glass they can bend. ", "method": "Plane-wave PAW DFT, with waves that fade out about a cutoff of 510 eV and end at 561, a shifted 2×2×1 k-mesh and 0.2 eV of Gaussian smearing, extrapolated to none. The meta-GGA r²SCAN relaxed all the atoms. The screened hybrid HSE06, the meta-GGA LAK and the GGA PBEsol are single points on its structures. Each functional's last run had a search for lower electronic states, and a free spin unless a note says otherwise. A hybrid gives the oxide the widest gap of these, and is the least suited to the metal. The learned potential PET-MAD relaxed 12 starts at this site. r²SCAN relaxed 1 of the resulting forms. Before r²SCAN's lowest form was chosen, another learned potential relaxed 64 distortions of the best so far, which gave no new form to try. The lattice is the clean stack's. Every formation energy includes r²SCAN's step to a 4×4×1 mesh, which is +0.07 eV. The oxide's band edges are its bulk's in the same functional, lined up by the potential at its inner atoms. A glass's lie in the tails of its bands. The cell is neutral, so any charge on the defect comes from the electrodes, whose Fermi level sets it. Every value is for this cell's 10.5 × 10¹³ defects per cm², with no correction to a lone defect. Inside the oxide that density favours smaller charges, lowers a positive defect's levels and raises a negative one's. No value has vibrations or temperature.", "known_errors": "Against 10 measured barriers for electrons, in stacks with stoichiometric interfaces, HSE06 was 1.34 eV off on average (42% of their size), mostly too low. That failed our check, as it did no better between like cases than predicting no change. Against 8 measured barriers for electrons, in stacks with oxidised interfaces, HSE06 was 0.80 eV off on average (25% of their size), mostly too low. That failed our check, as it did no better between like cases than predicting no change. A defect's shift of the barrier had the measured sign in 9 of 9 cases in HSE06, as a median over sites, though 7 of those medians were under 0.1 eV. No formation energy or size of a shift was checked. Where this model's barriers differ from a real gate's, a defect inside the oxide can take another charge there, and its energy differs by about its charge times that. In r²SCAN, doubling the cell's area (at one k-point) lowered the formation energies of charged defects inside the oxide by 0.07 to 0.21 eV in HfO₂ (four cases, averaging 3.5% of their mean size) and by 0.4 to 0.5 eV in SiO₂ (three, 23%). It moved two in amorphous Al₂O₃ by −0.1 and +0.7 eV, the second of which had rebuilt the small cell's glass, and two at an interface by up to 0.06 eV. A harder search, from other random starts, agreed within 0.02 eV in 22 of 23 sampled cases, and lowered one O vacancy in a glass by 1.4 eV (23%). Both used only PET-MAD. Further starts from another learned potential lowered 5 of 50 cases by over 0.1 eV, by a median of 0.4 eV (19%) and up to 4.8, and the method says whether this case had those. No search annealed, so a lower form can still be missed, above all in a glass.", "notes": ["With a free spin HSE06 makes a false magnet of this electrode (0.30 μB on its average atom), so its values here have no spin.", "In LAK the spins of far atoms differ from the clean stack's, which adds noise to that energy."], "conventions": "A formation energy exchanges atoms with hcp Ru. A solid element has its r²SCAN structure and no spin, and a hybrid's energy for a metal is a doubtful zero. Edges and peaks count from the Fermi level, and the near atoms' places from the defect, with z rising through the oxide from interface 1 to 2. The barrier runs from the Fermi level to the oxide's conduction edge. The bands' shift fades towards a far electrode because the two are shorted. The barrier's shift follows that of the bands back to the nearer interface, and a positive one raises the electrode's effective work function.", "the_site_in_the_clean_stack_in_r²SCAN": [{"atom": "Ru39", "bonds_angstrom": ["Ru 2.65", "Ru 2.66", "Ru 2.66", "Ru 2.66", "Ru 2.67", "Ru 2.67", "Ru 2.69", "Ru 2.69", "Ru 2.70", "Ru 2.70", "Ru 2.70", "Ru 2.70"], "bader_charge": -0.01}], "formation_energy_eV": {"HSE06": 3.06, "LAK": 2.27, "r²SCAN": 2.74, "PBEsol": 3.05}, "shift_of_that_barrier_eV": {"HSE06": 0.0, "LAK": 0.0, "r²SCAN": 0.0, "PBEsol": 0.01}, "agreement_of_the_functionals": {"formation_energy": "the same sign in all, with a spread of 0.79 eV, or 28% of its mean size", "shift_of_the_barrier": "within 0.02 eV of zero in all, with a spread of 0.01 eV"}, "relaxed_structure": {"r²SCAN": {"bonds_angstrom": {"Ru52": {"Ru69": 2.54, "Ru66": 2.58, "Ru65": 2.59, "Ru56": 2.63, "Ru55": 2.66, "Ru35": 2.66, "Ru36": 2.66, "Ru53": 2.69, "Ru51": 2.69, "Ru48": 2.73, "Ru49": 2.75}, "Ru56": {"Ru73": 2.55, "Ru69": 2.56, "Ru70": 2.59, "Ru52": 2.63, "Ru55": 2.64, "Ru40": 2.65, "Ru43": 2.66, "Ru53": 2.68, "Ru59": 2.72, "Ru57": 2.74, "Ru60": 2.75}, "Ru55": {"Ru72": 2.56, "Ru69": 2.56, "Ru68": 2.61, "Ru38": 2.64, "Ru56": 2.64, "Ru52": 2.66, "Ru42": 2.66, "Ru59": 2.69, "Ru51": 2.71, "Ru58": 2.72, "Ru54": 2.73}, "Ru25": {"Ru8": 2.57, "Ru12": 2.59, "Ru22": 2.61, "Ru26": 2.63, "Ru42": 2.65, "Ru9": 2.65, "Ru38": 2.68, "Ru21": 2.69, "Ru29": 2.7, "Ru24": 2.73, "Ru28": 2.77}, "Ru26": {"Ru13": 2.59, "Ru10": 2.59, "Ru25": 2.63, "Ru9": 2.63, "Ru22": 2.63, "Ru40": 2.65, "Ru43": 2.65, "Ru23": 2.68, "Ru29": 2.7, "Ru27": 2.73, "Ru30": 2.74}, "Ru22": {"Ru5": 2.58, "Ru6": 2.58, "Ru25": 2.61, "Ru9": 2.62, "Ru26": 2.63, "Ru36": 2.65, "Ru35": 2.66, "Ru23": 2.7, "Ru21": 2.7, "Ru18": 2.74, "Ru19": 2.76}}, "distances_across_the_vacancy_angstrom": {"Ru22–Ru36": {"now": 2.65, "clean": 2.65}, "Ru55–Ru38": {"now": 2.64, "clean": 2.65}, "Ru26–Ru40": {"now": 2.65, "clean": 2.65}, "Ru56–Ru40": {"now": 2.65, "clean": 2.65}, "Ru25–Ru42": {"now": 2.65, "clean": 2.66}, "Ru26–Ru43": {"now": 2.65, "clean": 2.66}}, "largest_move_of_a_host_atom_angstrom": {"within 5 Å": 0.06, "beyond": 0.04}, "near_atoms_angstrom": {"Ru56": [-1.09, -1.06, 2.12], "Ru25": [-0.35, 1.46, -2.14], "Ru52": [1.46, -0.43, 2.13], "Ru55": [-0.38, 1.48, 2.14], "Ru22": [1.46, -0.41, -2.16], "Ru26": [-1.09, -1.06, -2.16], "Ru43": [-2.61, -0.65, -0.02], "Ru35": [2.61, 0.65, -0.01], "Ru38": [0.76, 2.58, 0.02], "Ru36": [1.89, -1.93, -0.03], "Ru42": [-1.86, 1.96, -0.02], "Ru40": [-0.77, -2.59, -0.02], "Ru53": [0.74, 2.07], "Ru21": [2.25, 2.17, -2.09], "Ru29": [-2.99, 0.86, -2.13], "Ru23": [0.75, -3.02, -2.13], "Ru59": [-3.0, 0.88, 2.1], "Ru51": [2.25, 2.15, 2.15], "Ru69": [0.02, -0.02, 4.18], "Ru9": [0.01, -0.03, -4.31], "Ru24": [0.34, 4.1, -2.11], "Ru48": [4.12, 0.21, 2.09], "Ru57": [-1.88, -3.68, 2.14], "Ru58": [-2.24, 3.47, 2.15], "Ru27": [-1.88, -3.68, -2.15], "Ru49": [3.38, -2.39, 2.13], "Ru54": [0.36, 4.11, 2.16], "Ru18": [4.13, 0.2, -2.16], "Ru19": [3.38, -2.4, -2.15], "Ru30": [-3.74, -1.75, -2.18], "Ru60": [-3.76, -1.75, 2.15], "Ru28": [-2.26, 3.47, -2.18], "Ru73": [-2.59, -0.68, 4.15], "Ru66": [1.85, -1.98, 4.15], "Ru72": [-1.85, 1.89, 4.19], "Ru8": [0.72, 2.6, -4.18], "Ru12": [-1.86, 1.95, -4.19], "Ru70": [-0.76, -2.6, 4.19], "Ru13": [-2.59, -0.62, -4.22], "Ru65": [2.64, 0.61, 4.19], "Ru6": [1.89, -1.93, -4.2], "Ru5": [2.64, 0.64, -4.19], "Ru10": [-0.73, -2.64, -4.18], "Ru68": [0.76, 2.6, 4.21]}}}, "electrons": {"HSE06": {"bader_charges": {"Ru52": 0.06, "Ru56": 0.07, "Ru55": 0.06, "Ru25": 0.04, "Ru26": 0.04, "Ru22": 0.06}, "their_changes_from_the_clean_stack": {"Ru52": 0.0, "Ru56": 0.0, "Ru55": 0.0, "Ru25": 0.0, "Ru26": 0.0, "Ru22": 0.0}, "shift_of_the_oxide's_bands_eV_by_distance_from_that_interface": {"4 Å": 0.01, "7 Å": 0.0, "10 Å": 0.0, "12 Å": 0.0, "15 Å": 0.01}}, "LAK": {"bader_charges": {"Ru52": 0.07, "Ru56": 0.08, "Ru55": 0.07, "Ru25": 0.05, "Ru26": 0.06, "Ru22": 0.06}, "their_changes_from_the_clean_stack": {"Ru52": 0.0, "Ru56": 0.0, "Ru55": 0.0, "Ru25": 0.0, "Ru26": 0.01, "Ru22": 0.0}, "spin_on_the_near_atoms_muB": 0.96, "shift_of_the_oxide's_bands_eV_by_distance_from_that_interface": {"4 Å": 0.01, "7 Å": 0.0, "10 Å": 0.0, "12 Å": 0.0, "15 Å": 0.01}}, "r²SCAN": {"bader_charges": {"Ru52": 0.05, "Ru56": 0.07, "Ru55": 0.05, "Ru25": 0.04, "Ru26": 0.04, "Ru22": 0.05}, "their_changes_from_the_clean_stack": {"Ru52": 0.0, "Ru56": 0.0, "Ru55": 0.0, "Ru25": 0.0, "Ru26": 0.0, "Ru22": 0.0}, "spin_on_the_near_atoms_muB": 0.0, "shift_of_the_oxide's_bands_eV_by_distance_from_that_interface": {"4 Å": 0.01, "7 Å": 0.0, "10 Å": 0.0, "12 Å": 0.0, "15 Å": 0.01}}, "PBEsol": {"bader_charges": {"Ru52": 0.05, "Ru56": 0.06, "Ru55": 0.05, "Ru25": 0.04, "Ru26": 0.04, "Ru22": 0.04}, "their_changes_from_the_clean_stack": {"Ru52": -0.01, "Ru56": 0.0, "Ru55": 0.0, "Ru25": 0.0, "Ru26": 0.0, "Ru22": 0.0}, "spin_on_the_near_atoms_muB": 0.0, "shift_of_the_oxide's_bands_eV_by_distance_from_that_interface": {"4 Å": 0.01, "7 Å": 0.0, "10 Å": 0.0, "12 Å": 0.0, "15 Å": 0.0}}}, "run_times": ["search of the defect's forms with the learned potential PET-MAD (214 atoms): 151 s on 16 vCPUs (AMD EPYC).", "relaxation with r²SCAN, 2 runs (214 to 215 atoms): 51 to 231 s each on 16 vCPUs (AMD EPYC, AMD EPYC 9755).", "single point with r²SCAN, 4 runs (214 to 215 atoms): 232 to 1,031 s each on 16 vCPUs (AMD EPYC, Intel Xeon).", "relaxations with a learned potential, and not DFT (214 atoms): 7 s on one shared H100.", "single point with HSE06 (215 atoms): 897 s on one H200.", "single point with HSE06 (215 atoms): 46 s on one H100.", "single point with HSE06 (214 atoms): 983 s on 32 vCPUs (AMD EPYC).", "single point with LAK, 2 runs (214 to 215 atoms): 1,353 to 2,079 s each on 16 vCPUs (AMD EPYC, Intel Xeon).", "single point with PBEsol, 2 runs (214 to 215 atoms): 260 to 340 s each on 16 vCPUs (AMD EPYC, Intel Xeon)."]}